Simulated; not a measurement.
{"formula": "TlBa2TaO6", "space_group": "I4/m", "property": "spin–orbit splittings at the band edges", "method": {"name": "r²SCAN with spin–orbit coupling", "program": "dft", "known_error": "In our tests on 11 semiconductors with no atom heavier than tellurium, r²SCAN's split-off energies were typically 5% under the measured ones (in Carrier and Wei, arXiv:cond-mat/0403409), while its gaps are usually too narrow, and its spin splittings have had only one test against measurement (Sakano et al., arXiv:1205.3005)."}, "notes": ["The bands, and so the gap, were made self-consistent with spin–orbit coupling, with no atom moved.", "The crystal has an inversion, which with time reversal keeps every level twofold, so no band's spins are split.", "Coordinates of k are in the reciprocal axes of the conventional cell.", "The remaining notes are on the crystal's structure and ground state.", "The gap in r²SCAN is typically 20 to 30% too narrow, by our tests."], "values": {"r²SCAN_gap_without_the_coupling_eV": 2.78, "r²SCAN_gap_with_the_coupling_eV": 2.72, "valence_top_at": "zone-boundary point k = (0.5, 0, 0.5)", "conduction_bottom_at": "zone-boundary point k = (0.5, 0.5, 0)", "valence_spin_splitting_meV": 0, "valence_spin_splitting_coefficient_α_eV_Å": 0, "conduction_spin_splitting_meV": 0, "conduction_spin_splitting_coefficient_α_eV_Å": 0}, "structure": {"cell": {"a": 5.938, "c": 8.478}, "sites": [["Tl", "2a", 0, 0, 0], ["Ba", "4d", 0, 0.5, 0.25], ["Ta", "2b", 0, 0, 0.5], ["O", "4e", 0, 0, 0.2657], ["O", "8h", 0.235, 0.2958, 0]], "relaxed_in": "r²SCAN", "starting_structure": "a calculated one from the Alexandria database"}, "ground_state": {"method": "r²SCAN", "program": "dft", "energy_above_hull_meV_per_atom": 0, "magnetic_order": "none"}, "notes_on_the_results": {"notes": ["Without the coupling, neither edge is a threefold level that lies clear of the other bands, so no split-off energy is given."]}, "run_times": {"this_property": ["r²SCAN+SOC single point with band energies (10 atoms, 4×4×4 k-mesh, with a search for the band edges over many further k-points): 6 s on 16 vCPUs (AMD EPYC)."]}}